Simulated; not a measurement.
{"formula": "LiNb2O4", "space_group": "Pnnm", "property": "plasma frequency and Fermi velocity", "method": {"name": "r²SCAN", "program": "The DFT code and BoltzTraP2 26.3.1", "known_error": "In our tests on 28 metals, its plasma frequencies missed the measured ones by 13% in the median and were mostly too high, most of all in the magnets Fe and FeSn, at 1.7 and 2.6 times the measured."}, "notes": ["BoltzTraP2 interpolated the bands from 567 irreducible k-points. The sums over the Fermi surface are at 300 K, without spin–orbit coupling. The plasma frequency is Drude's, unscreened. All electrons are taken to have one mean free path λ, which isn't calculated. Correlations that make electrons heavier are left out.", "These are the figures of the magnetic order that is given, and can change much with that order.", "The remaining notes are on the crystal's structure and ground state.", "Without a U, r²SCAN can turn an insulating oxide or halide with moments into a metal.", "r²SCAN can give a metal moments that are too large, or that the real one lacks, and can choose the wrong order."], "caution": "The crystal's structure or ground state is in some doubt; see the notes after the results.", "values": {"plasma_frequency_eV": 2.61, "rms_fermi_velocity_1e5_m_per_s": 2.46, "resistivity_times_mean_free_path_1e-16_ohm_m2": 20.6, "lowest_plasma_frequency_eV": 0.76, "highest_plasma_frequency_eV": 3.23, "resistivity_times_mean_free_path_along_best_axis_1e-16_ohm_m2": 14.2, "resistivity_times_mean_free_path_along_worst_axis_1e-16_ohm_m2": 150, "spin_polarisation_of_current_percent": -9}, "structure": {"cell": {"a": 5.101, "b": 10.465, "c": 2.933}, "sites": [["Li", "2a", 0, 0, 0], ["Nb", "4g", 0.3546, 0.2434, 0], ["O", "4g", 0.3018, 0.8628, 0], ["O", "4g", 0.329, 0.6286, 0]], "relaxed_in": "r²SCAN", "starting_structure": "a calculated one from the Materials Project"}, "ground_state": {"method": "r²SCAN", "program": "dft", "energy_above_hull_meV_per_atom": 103, "magnetic_order": "ferromagnetic", "kind_of_order_is_decided_in_this_method": false}, "notes_on_the_results": {"notes": ["The plasma frequency is 3.23 eV along a, 3.06 along c and 0.76 along b, with a root mean square of 2.61.", "The resistivity times λ is 14.2 × 10⁻¹⁶ Ω m² along c, 14.7 along a and 150 along b, with a harmonic mean of 20.6.", "The mean plasma frequency is 1.76 eV for the majority spin and 1.93 eV for the minority spin, which add in squares. In these sums the two spins have 0.12 and 0.36 states per eV and atom, with root-mean-square velocities of 3.25 and 2.11 × 10⁵ m/s. With one relaxation time, the current's spin polarisation is 9%, in favour of the minority spin.", "The remaining notes are on the crystal's structure and ground state.", "The magnetic order is undecided, since a rougher run with opposed spins, which are slight within the atomic spheres, ended near or below parallel spins and wasn't followed up."]}, "run_times": {"this_property": ["r²SCAN single point with band energies, 5 runs (14 atoms, 560 k-points, spin-polarised): from 19 s (bands at 96 k-points) to 43 s (bands at 320 k-points) on 16 vCPUs (AMD EPYC), summing to 2.7 min.", "BoltzTraP2, band interpolation and Boltzmann transport, 3 runs (14 atoms, 8 bands): from 4 s (96 irreducible k-points) to 5 s (567 irreducible k-points) on 4 vCPUs (Intel Xeon), summing to 13 s.", "Together these used 44 vCPU-minutes."]}}